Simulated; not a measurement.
{"molecule": "SiH3(OEt)", "what": "How ethoxysilane ionises, takes up an electron and breaks into ions, in the gas", "formula": "C2H8OSi", "ligands": {"OEt": "ethoxo"}, "about": "Each species is calculated as one molecule in vacuum, in its lowest form found. Molecules are chosen to fill series, and some have never been made.", "series": ["The ions of Si(OEt)X3, in the gas", "The ions of SiH3X, in the gas", "The ions of SiHₙ(OEt), in the gas", "The ions of SiH₄₋ₙ(OEt)ₙ, in the gas", "Ions by the loss of X from Si(OEt)X3, in the gas", "Ions by the loss of H from SiH3X, in the gas", "Ions by the loss of H from SiHₙ(OEt), in the gas", "Ions by the loss of H from SiH₄₋ₙ(OEt)ₙ, in the gas", "Ions by the loss of OEt from Si(OEt)X3, in the gas", "Ions by the loss of X from SiH3X, in the gas", "Ions by the loss of OEt from SiHₙ(OEt), in the gas", "Ions by the loss of OEt from SiH₄₋ₙ(OEt)ₙ, in the gas"], "method": {"program": "PySCF 2.15.1, with density fitting. Our own code converges most of its orbitals, by direct minimisation, moves the atoms, and does some of its sums in a faster order.", "structures": "Relaxed in ωB97X-D3(BJ) and def2-TZVP (def2-SVP on C and H past 12 atoms), with core potentials beyond Kr, and with diffuse s and p functions for an anion. Differences of its forces gave the harmonic vibrations. Hirshfeld's charges and spins rest on spherical, spin-restricted Hartree–Fock atoms in their ground configurations, with fractional fillings.", "search": "A neutral's shapes, conformers and spins were searched with the learned potential OrbMol-v2, and then with DFT. Each ion was relaxed in its likely spins, first in def2-SVP, from the neutral's structure, from forms that the potential proposed and, with up to 8 atoms, from stretched and bent ones. It's the lowest form that any start reached, even if its bonds changed. Other isomers weren't searched for, and may lie lower.", "energies": "Differences of single points on those structures, with all electrons and scalar relativity (X2C), in x2c-TZVPPall with diffuse s, p and d functions (on H, x2c-TZVPall with a diffuse s). Each electronic state is the lowest found in ωB97X-D3(BJ), and the other methods start from it. Open shells are unrestricted, and so is a singlet where that was found to lower it. The main method is ωB97M-V, whose VV10 term is added after convergence, and B2GP-PLYP is a double hybrid. Each species has the spin that is lowest in ωB97M-V, unless all three other functionals put another lower. PBE0, and r²SCAN more so, tend to spread a hole or an extra electron too widely, which makes such ions too stable. An anion counts only if it holds its electron, in ωB97M-V and at its own structure, since the energy of one that doesn't depends on the basis.", "CCSD(T)": "On BHandHLYP's determinant of the same state, in x2c-QZVPPall with diffuse s to f functions (on H, x2c-TZVPPall with diffuse s and p). The empty orbitals are cut to the natural ones with fillings over about 10⁻⁴, and MP2 adds the rest. The valence is correlated, with the outer core of groups 1 to 12 and the filled d shell of groups 13 and 14. It isn't extrapolated to a complete basis.", "shared_terms": "Every method's value includes the same spin–orbit shift, from two-component X2C with Boettger's screening, in a split-valence basis, with 30% exact and 70% non-collinear Slater exchange, whose spin part is scaled where a transition metal's spin would otherwise change. In tests that scaling itself lowered a state by up to 0.14 eV (2% of an ionisation energy), and which states had it isn't recorded. The shift can also miss much of a degenerate level's lowering, which matters most in small radicals of heavy metals. Adiabatic values and thresholds are for 0 K, with the same unscaled zero-point energies. Vertical ones have none. An affinity is positive where the anion lies below the neutral.", "neutrals_whose_search_was_refined_in_PBE0-D3(BJ)_in_dft": ["SiH3(OEt)", "SiH2(OEt)", "SiH3", "OEt"]}, "checks_against_measurements": ["On 58 measured vertical ionisation energies of main-group molecules (all closed-shell, and mostly halides, hydrides and organics), ωB97M-V is off by a mean of 0.14 eV (1.3%), which passes the limit of 3% that was set beforehand, as do its trends. It had no case like this one, so this counts as unchecked.", "On 34 measured adiabatic ionisation energies of main-group molecules (mostly small hydrides, halides and alkyls, and none of Ga, In, Sn or Zn), ωB97M-V is off by a mean of 0.16 eV (1.6%), which passes the limit of 3% that was set beforehand, as do its trends. It had no case like this one, so this counts as unchecked.", "On 16 measured thresholds of dissociative ionisation (of halomethanes, three hydrides and three carbonyls), ωB97M-V is off by a mean of 0.25 eV (2.1%), which passes the limit of 3% that was set beforehand, as do its trends. It had no case like this one, so this counts as unchecked.", "Vertical affinities and the other thresholds have no check of their own."], "check_of_the_search": "120 of these molecules, of up to 25 atoms, were drawn at random and calculated again from other starts, with twice the search. Of 63 main-group ones, 59 kept their ionisation energies and adiabatic affinity within 0.05 eV (about 0.5% of an ionisation energy), and in 1 a value changed by over 0.2 eV or only one search found the ion. Of 57 with a transition metal, 54 kept their ionisation energies and adiabatic affinity within 0.05 eV (about 0.5% of an ionisation energy), and in none a value changed by over 0.2 eV or only one search found the ion.", "check_in_a_second_code": "Psi4 1.11 repeated ωB97M-V's single points for 56 small molecules drawn at random, from its own first guess and with no search for the electronic state. Of 99 adiabatic ionisation energies and affinities, 88 agree within 0.02 eV (about 0.2% of an ionisation energy, or 1% of an affinity), and 9 differ by over 0.1 eV. In 8 of those Psi4's total energies are the higher, as they would be if it stopped in a higher state. The median difference is 0.3 meV. ", "doubts": ["Some of these results are doubtful; see the notes after them."], "ionisation": {"vertical_ionisation_energy": {"eV": {"ωB97M-V": 10.46, "PBE0-D3(BJ)": 10.21, "r²SCAN-D4": 10.03, "B2GP-PLYP-D3(BJ)": 10.62, "CCSD(T)": 10.69}, "agreement": "They agree on its sign, and span 0.66 eV (6% of ωB97M-V's).", "of_which_eV": {"spin–orbit": 0.0}}, "adiabatic_ionisation_energy": {"eV": {"ωB97M-V": 9.89, "PBE0-D3(BJ)": 9.73, "r²SCAN-D4": 9.62, "B2GP-PLYP-D3(BJ)": 9.95, "CCSD(T)": 10.06}, "agreement": "They agree on its sign, and span 0.44 eV (4% of ωB97M-V's).", "of_which_eV": {"zero-point": -0.07, "spin–orbit": 0.0}}, "the_ion's_relaxation_from_the_neutral's_structure_in_ωB97M-V_eV": -0.49, "the_orbital_that_is_emptied_in_ωB97M-V": {"percent_on": {"O 2p": 59, "H 1s": 32, "C 2p": 6}, "rms_radius_Å": 1.6, "without_that_electron_it_is_a": "doublet"}}, "attachment": {"notes": ["At the neutral's structure, SiH3(OEt)⁻ isn't bound in these calculations, so no vertical affinity is given.", "No form of SiH3(OEt)⁻ was found that holds its electron and lies less than 1 eV above SiH3(OEt), in ωB97X-D3(BJ) and without zero-point energy."]}, "breaking": {"a_threshold_is": "The least energy that an electron has to bring, for two parts at rest in their lowest forms. An ion can appear later than that, since no barrier or rate of breaking is calculated, and attachment happens only at the molecule's resonances, which aren't calculated either. A negative threshold means that the step gives out energy. To break a bond into neutrals or an ion pair, an electron usually has to excite the molecule first, which can take several eV more than the energy given. Only the breaks that are listed were calculated, and another, such as one within a ligand or the loss of H2 or HX, may need less.", "breaks": [{"parts": [{"species": "SiH2(OEt)", "name": "ethoxodihydridosilicon", "spins": {"SiH2(OEt)": "doublet", "SiH2(OEt)⁺": "singlet", "SiH2(OEt)⁻": "singlet"}, "in_ωB97M-V_eV": {"adiabatic ionisation energy": 6.77, "adiabatic electron affinity": 1.39}}, {"species": "H", "name": "hydrogen atom", "spins": {"H": "doublet", "H⁺": "singlet", "H⁻": "singlet"}, "in_ωB97M-V_eV": {"adiabatic ionisation energy": 13.45, "adiabatic electron affinity": 0.76}}], "thresholds": [{"bond dissociation energy at 0 K": "SiH3(OEt) → SiH2(OEt) + H", "eV": {"ωB97M-V": 3.94, "PBE0-D3(BJ)": 3.71, "r²SCAN-D4": 3.72, "B2GP-PLYP-D3(BJ)": 3.84, "CCSD(T)": 3.94}, "agreement": "They agree on its sign, and span 0.23 eV (6% of ωB97M-V's).", "of_which_eV": {"zero-point": -0.26, "spin–orbit": 0.0}}, {"dissociative ionisation": "e⁻ + SiH3(OEt) → SiH2(OEt)⁺ + H + 2 e⁻", "eV": {"ωB97M-V": 10.72, "PBE0-D3(BJ)": 10.7, "r²SCAN-D4": 10.76, "B2GP-PLYP-D3(BJ)": 10.66, "CCSD(T)": 10.81}, "agreement": "They agree on its sign, and span 0.15 eV (1% of ωB97M-V's).", "of_which_eV": {"zero-point": -0.22, "spin–orbit": 0.0}, "dissociation_energy_of_SiH3(OEt)⁺_into_these_in_ωB97M-V_eV": 0.82}, {"dissociative ionisation": "e⁻ + SiH3(OEt) → SiH2(OEt) + H⁺ + 2 e⁻", "eV": {"ωB97M-V": 17.4, "PBE0-D3(BJ)": 17.35, "r²SCAN-D4": 17.33, "B2GP-PLYP-D3(BJ)": 17.42, "CCSD(T)": 17.54}, "agreement": "They agree on its sign, and span 0.21 eV (1% of ωB97M-V's).", "of_which_eV": {"zero-point": -0.26, "spin–orbit": 0.0}, "dissociation_energy_of_SiH3(OEt)⁺_into_these_in_ωB97M-V_eV": 7.5}, {"dissociative attachment": "e⁻ + SiH3(OEt) → SiH2(OEt)⁻ + H", "eV": {"ωB97M-V": 2.55, "PBE0-D3(BJ)": 2.5, "r²SCAN-D4": 2.56, "B2GP-PLYP-D3(BJ)": 2.66, "CCSD(T)": 2.61}, "agreement": "They agree on its sign, and span 0.16 eV (6% of ωB97M-V's).", "of_which_eV": {"zero-point": -0.33, "spin–orbit": 0.0}}, {"dissociative attachment": "e⁻ + SiH3(OEt) → SiH2(OEt) + H⁻", "eV": {"ωB97M-V": 3.18, "PBE0-D3(BJ)": 3.13, "r²SCAN-D4": 3.04, "B2GP-PLYP-D3(BJ)": 3.33, "CCSD(T)": 3.22}, "agreement": "They agree on its sign, and span 0.29 eV (9% of ωB97M-V's).", "of_which_eV": {"zero-point": -0.26, "spin–orbit": 0.0}}, {"ion pair": "e⁻ + SiH3(OEt) → SiH2(OEt)⁺ + H⁻ + e⁻", "eV": {"ωB97M-V": 9.96, "PBE0-D3(BJ)": 10.12, "r²SCAN-D4": 10.08, "B2GP-PLYP-D3(BJ)": 10.15, "CCSD(T)": 10.09}, "agreement": "They agree on its sign, and span 0.19 eV (2% of ωB97M-V's).", "of_which_eV": {"zero-point": -0.22, "spin–orbit": 0.0}}]}, {"parts": [{"species": "SiH3", "name": "silyl radical", "spins": {"SiH3": "doublet", "SiH3⁺": "singlet", "SiH3⁻": "singlet"}, "in_ωB97M-V_eV": {"adiabatic ionisation energy": 7.97, "adiabatic electron affinity": 1.45}}, {"species": "OEt", "name": "ethoxyl radical", "spins": {"OEt": "doublet", "OEt⁺": "singlet", "OEt⁻": "singlet"}, "in_ωB97M-V_eV": {"adiabatic ionisation energy, to OEt⁺ (rearranged)": 6.28, "adiabatic electron affinity": 1.55}, "notes": ["OEt⁺ has 1 stretched or broken C–H bond (1.89 Å) and 1 new O–H contact at a bonding distance (0.98 Å).", "In the search's def2-SVP, the lowest form with the neutral's bonds is a triplet 3.9 eV higher, which may not be a minimum."]}], "thresholds": [{"bond dissociation energy at 0 K": "SiH3(OEt) → SiH3 + OEt", "eV": {"ωB97M-V": 4.67, "PBE0-D3(BJ)": 4.39, "r²SCAN-D4": 4.33, "B2GP-PLYP-D3(BJ)": 4.7, "CCSD(T)": 4.74}, "agreement": "They agree on its sign, and span 0.41 eV (9% of ωB97M-V's).", "of_which_eV": {"zero-point": -0.28, "spin–orbit": 0.0}}, {"dissociative ionisation": "e⁻ + SiH3(OEt) → SiH3⁺ + OEt + 2 e⁻", "eV": {"ωB97M-V": 12.65, "PBE0-D3(BJ)": 12.61, "r²SCAN-D4": 12.67, "B2GP-PLYP-D3(BJ)": 12.71, "CCSD(T)": 12.83}, "agreement": "They agree on its sign, and span 0.22 eV (2% of ωB97M-V's).", "of_which_eV": {"zero-point": -0.26, "spin–orbit": 0.0}, "dissociation_energy_of_SiH3(OEt)⁺_into_these_in_ωB97M-V_eV": 2.75}, {"dissociative ionisation": "e⁻ + SiH3(OEt) → SiH3 + OEt⁺ (rearranged) + 2 e⁻", "eV": {"ωB97M-V": 10.95, "PBE0-D3(BJ)": 10.79, "r²SCAN-D4": 10.77, "B2GP-PLYP-D3(BJ)": 10.98, "CCSD(T)": 11.05}, "agreement": "They agree on its sign, and span 0.28 eV (3% of ωB97M-V's).", "of_which_eV": {"zero-point": -0.16, "spin–orbit": 0.0}, "dissociation_energy_of_SiH3(OEt)⁺_into_these_in_ωB97M-V_eV": 1.06}, {"dissociative attachment": "e⁻ + SiH3(OEt) → SiH3⁻ + OEt", "eV": {"ωB97M-V": 3.23, "PBE0-D3(BJ)": 3.07, "r²SCAN-D4": 3.06, "B2GP-PLYP-D3(BJ)": 3.45, "CCSD(T)": 3.36}, "agreement": "They agree on its sign, and span 0.39 eV (12% of ωB97M-V's).", "of_which_eV": {"zero-point": -0.33, "spin–orbit": 0.0}}, {"dissociative attachment": "e⁻ + SiH3(OEt) → SiH3 + OEt⁻", "eV": {"ωB97M-V": 3.13, "PBE0-D3(BJ)": 2.93, "r²SCAN-D4": 2.83, "B2GP-PLYP-D3(BJ)": 3.09, "CCSD(T)": 3.08}, "agreement": "They agree on its sign, and span 0.30 eV (10% of ωB97M-V's).", "of_which_eV": {"zero-point": -0.27, "spin–orbit": 0.0}}, {"ion pair": "e⁻ + SiH3(OEt) → SiH3⁻ + OEt⁺ (rearranged) + e⁻", "eV": {"ωB97M-V": 9.5, "PBE0-D3(BJ)": 9.48, "r²SCAN-D4": 9.5, "B2GP-PLYP-D3(BJ)": 9.74, "CCSD(T)": 9.68}, "agreement": "They agree on its sign, and span 0.26 eV (3% of ωB97M-V's).", "of_which_eV": {"zero-point": -0.21, "spin–orbit": 0.0}}]}], "notes": ["In ωB97M-V the lowest dissociative ionisation here is e⁻ + SiH3(OEt) → SiH2(OEt)⁺ + H + 2 e⁻, at 10.72 eV. It's the lowest in the other methods too.", "In ωB97M-V the lowest dissociative attachment here is e⁻ + SiH3(OEt) → SiH2(OEt)⁻ + H, at 2.55 eV. It's the lowest in the other methods too."]}, "structures": [{"species": "SiH3(OEt)", "spin": "singlet", "in_ωB97X-D3(BJ)": {"parts": [{"part": "Si", "count": 1, "Hirshfeld_charge_e": 0.38}, {"part": "H", "count": 1, "distances_Å": {"Si–H": 1.478}, "Hirshfeld_charge_e": -0.07}, {"part": "H", "count": 2, "distances_Å": {"Si–H": 1.488}, "Hirshfeld_charge_e": -0.08}, {"part": "OEt", "count": 1, "distances_Å": {"Si–O": 1.644}, "Hirshfeld_charge_e": -0.15}], "angles_degrees": {"H–Si–H": [108, 110], "H–Si–O": [107, 111]}, "zero_point_energy_eV": 2.623, "atoms_Å": "Si 0.000 0.000 0.000; H -1.337 -0.489 -0.399; H 0.398 -0.596 1.304; H 1.016 -0.395 -1.012; C 0.597 3.893 0.495; C 1.012 2.436 0.480; O -0.107 1.637 0.113; H 0.244 4.198 -0.493; H -0.210 4.051 1.213; H 1.444 4.525 0.775; H 1.829 2.278 -0.237; H 1.374 2.131 1.471"}}, {"species": "SiH3(OEt)⁺", "spin": "doublet", "⟨S²⟩_in_ωB97M-V": 0.75, "starts_relaxed": {"by the learned potential": 24, "by DFT": 3}, "in_ωB97X-D3(BJ)": {"parts": [{"part": "Si", "count": 1, "Hirshfeld_charge_e": 0.53, "Hirshfeld_spin": 0.03}, {"part": "H", "count": 3, "distances_Å": {"Si–H": 1.47}, "Hirshfeld_charge_e": -0.01, "Hirshfeld_spin": 0.02}, {"part": "OEt", "count": 1, "distances_Å": {"Si–O": 1.774}, "Hirshfeld_charge_e": 0.53, "Hirshfeld_spin": 0.93}], "angles_degrees": {"H–Si–H": [116], "H–Si–O": [101, 102, 105]}, "zero_point_energy_eV": 2.551, "atoms_Å": "Si 0.000 0.000 0.000; H -1.150 -0.645 -0.651; H 0.076 -0.161 1.460; H 1.279 -0.105 -0.721; C -0.367 2.752 -2.237; C 0.260 2.689 -0.735; O -0.439 1.714 -0.116; H -0.156 1.812 -2.742; H -1.433 2.953 -2.163; H 0.177 3.584 -2.688; H 1.325 2.466 -0.846; H 0.021 3.660 -0.292"}}], "notes_on_the_results": {"doubts": ["OEt keeps 1 imaginary mode, of up to 64i cm⁻¹, which pushing the atoms that way didn't remove."]}, "run_times": ["ωB97X-D3(BJ) relaxations of a neutral species, with its vibrations, and its single points in four functionals and with spin–orbit coupling, and its ions at that structure, its Hartree–Fock orbitals and its dipole in small fields, in PySCF, 5 runs (1 to 12 atoms): 6 to 618 s each on 4 vCPUs (AMD EPYC, Intel Xeon).", "CCSD(T) in a quadruple-zeta basis, in PySCF, 5 runs (11 to 12 atoms): 84 to 427 s each on 8 vCPUs (AMD EPYC).", "search over the ions' shapes, conformers and spins, with the learned potential OrbMol-v2, 4 runs (4 to 12 atoms): 14 to 68 s each on 4 vCPUs (AMD EPYC, Intel Xeon).", "ωB97X-D3(BJ) relaxations of a cation, with its vibrations, and its single points in four functionals and with spin–orbit coupling, in PySCF, 5 runs (1 to 12 atoms): 4 to 670 s each on 4 vCPUs (AMD EPYC, Intel Xeon).", "ωB97X-D3(BJ) relaxations of an anion, in PySCF (12 atoms): 206 s on 4 vCPUs (AMD EPYC).", "ωB97X-D3(BJ) relaxations of an anion, with its vibrations, and its single points in four functionals and with spin–orbit coupling, in PySCF, 4 runs (1 to 11 atoms): 4 to 430 s each on 4 vCPUs (AMD EPYC, Intel Xeon).", "CCSD(T) in a quadruple-zeta basis, in PySCF, 9 runs (1 to 8 atoms): 4 to 244 s each on 4 vCPUs (AMD EPYC)."]}